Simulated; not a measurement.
{"formula": "Y3AsS2", "space_group": "Immm", "property": "electric field gradients and quadrupole couplings", "method": {"name": "r²SCAN", "program": "dft", "known_error": "In our tests on 74 crystals, 83 quadrupole couplings of various elements lay typically 10% from the measured ones, and within 25% four times in five, though small ones can be far off."}, "notes": ["The gradients are for atoms at rest. Vzz is the tensor's principal value of largest size. A coupling is the size of eQVzz/h, for the isotope's tabulated quadrupole moment Q (Stone, IAEA, INDC(NDS)-0833, 2021). A site's number counts its element's sites in the structure's order."], "caution": "Some of these results are doubtful; see the notes after them.", "values": {"sites": {"Y1": {"Vzz_1e21_V_per_m2": -6.33, "asymmetry": 0.03}, "Y2": {"Vzz_1e21_V_per_m2": 3.24, "asymmetry": 0.14}, "As": {"Vzz_1e21_V_per_m2": -1.18, "asymmetry": 0.31, "Vzz_axis": "along a", "isotope": "75As", "quadrupole_coupling_size_MHz": 8.9, "highest_NQR_line_MHz": 4.52}, "S": {"Vzz_1e21_V_per_m2": 0.33, "asymmetry": 0.82, "isotope": "33S", "quadrupole_coupling_size_MHz": 0.55, "highest_NQR_line_MHz": 0.305}}}, "structure": {"cell": {"a": 3.99, "b": 5.634, "c": 11.921}, "sites": [["Y", "2a", 0, 0, 0], ["Y", "4i", 0, 0, 0.3323], ["As", "2d", 0.5, 0, 0.5], ["S", "4j", 0.5, 0, 0.1664]], "relaxed_in": "r²SCAN", "starting_structure": "a calculated one from the Alexandria database"}, "ground_state": {"method": "r²SCAN", "program": "dft", "energy_above_hull_meV_per_atom": 0, "magnetic_order": "none"}, "notes_on_the_results": {"notes": ["By Löwdin's projections, As's p orbital along the axis of Vzz holds 1.36 electrons, and the two across it 1.35 each on average. These counts move charge from anions to cations, so they compare only between sites with like neighbours, and to about 0.03 electron. In our tests an imbalance of under 0.2 electron followed the gradient poorly.", "At Y1, Y2 and S, a coarser mesh of k-points may change the gradient by up to a quarter, or by 0.04 × 10²¹ V/m² where it is small.", "Where the asymmetry is near 1, Vzz's sign and axis say little."]}, "run_times": {"this_property": ["r²SCAN single point with electric field gradients, 2 runs (6 atoms): 6 s (1,536 k-points) and 12 s (3,000 k-points) on 16 vCPUs (AMD EPYC).", "r²SCAN single point (6 atoms, 648 k-points): 20 s on 4 vCPUs (AMD EPYC).", "Together these used 6.1 vCPU-minutes."]}}